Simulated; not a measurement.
{"formula": "Cu4HfSe4", "space_group": "I-42m", "property": "second-order optical susceptibility", "method": {"name": "r²SCAN perturbation theory to third order, for the electrons at low frequency with the ions held", "program": "The DFT code, with our own scripts for the figures over directions", "known_error": "In our tests on 17 crystals with gaps over 1.5 eV in r²SCAN, a main entry was typically 15% from the one measured with infrared light and at worst 3 times it, in NaNO₂, and small entries were far rougher."}, "notes": ["The response has local fields but no excitons, and keeps r²SCAN's own gap, which is about 1.5 eV on its k-mesh, though a mesh can miss the band edges.", "d is half of χ⁽²⁾, in Voigt's notation with x, y and z along a, b and c. Symmetry, and Kleinman's at low frequency, gives the entries that aren't listed, and all change sign in the inverted crystal.", "A powder's d is Kurtz and Perry's root mean square over orientations, which ignores phase matching. The largest d is a size, without its sign.", "Miller's ratio is the powder's d over the cube of the mean linear susceptibility.", "Copper's filled 3d levels lie too high in r²SCAN, which often makes the gap far too narrow, so the electrons' response may be several times too large.", "A direction in square brackets is a lattice vector's.", "The values leave out spin–orbit coupling.", "The remaining notes are on the crystal's structure and ground state.", "r²SCAN puts Cu's and Ag's filled d levels too high, so such a compound's gap is typically 0.6 to 1.1 eV too narrow, and can close."], "values": {"powder_d_pm_per_V": 40.0, "largest_d_with_pump_and_harmonic_polarised_alike_pm_per_V": 54.7, "light_polarised_for_that_d": "along [221]", "d_pm_per_V": {"d14": -47.4}, "refractive_indices_for_light_polarised": {"across c": 2.858, "along c": 2.87}, "miller_ratio_pm_per_V": 0.108}, "structure": {"cell": {"a": 5.704, "c": 11.436}, "sites": [["Cu", "4c", 0, 0.5, 0], ["Cu", "4e", 0, 0, 0.2449], ["Hf", "2a", 0, 0, 0], ["Se", "8i", 0.2446, 0.2446, 0.3729]], "relaxed_in": "r²SCAN", "starting_structure": "a calculated one from the Alexandria database"}, "ground_state": {"method": "r²SCAN", "program": "dft", "energy_above_hull_meV_per_atom": 48, "magnetic_order": "none"}, "run_times": {"this_property": ["r²SCAN DFPT Raman tensors and χ⁽²⁾ with their ground state (9 atoms, 4×4×4 k-mesh, 7×7×7 k-mesh for the density and further k-points of its own for the field's response): 11 min on 16 vCPUs (Intel Xeon)."]}}